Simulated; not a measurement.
{"formula": "Cs5AgSb2", "space_group": "R-3m", "property": "effective masses", "method": {"name": "r²SCAN+rVV10 without spin–orbit coupling or phonons, as the bare bands' conductivity masses, averaged over each edge's carriers at 300 K", "program": "The DFT code and BoltzTraP2 26.3.1", "known_error": "In our tests against HSE06 with spin–orbit coupling, r²SCAN's mean masses were 8% off for the electrons of 12 semiconductors and 13% off for the holes of nine, which were mostly too light."}, "notes": ["A carrier's mass is the harmonic mean over directions.", "The distance to the next band is the least at one k-point, among the states within 0.1 eV of the edge.", "Spin–orbit coupling on its heavy atoms can change the masses markedly.", "Coordinates of k are in the reciprocal axes of the conventional cell.", "The remaining notes are on the crystal's structure and ground state.", "The gap in r²SCAN+rVV10 is typically 20 to 30% too narrow, by our tests."], "caution": "Some of these results are doubtful; see the notes after them.", "values": {"electron_mass_mₑ": 0.55, "electron_masses_by_direction_mₑ": {"in the ab plane": 0.66, "along c": 0.41}, "electron_density_of_states_mass_mₑ": 1.1, "effective_density_of_conduction_states_at_300_K_per_cm3": 2.8e+19, "conduction_bottom_at": "zone-boundary point k = (0, 0, 1.5)", "distance_to_the_next_conduction_band_eV": 0.0, "hole_mass_mₑ": 1.0, "hole_masses_by_direction_mₑ": {"in the ab plane": 1.1, "along c": 0.93}, "hole_density_of_states_mass_mₑ": 2.1, "effective_density_of_valence_states_at_300_K_per_cm3": 7.4e+19, "valence_top_at": "zone-boundary point k = (0.5, 0, 0.5)", "distance_to_the_next_valence_band_eV": 0.23}, "structure": {"cell": {"a": 6.421, "c": 30.052}, "sites": [["Cs", "3a", 0, 0, 0], ["Cs", "6c", 0, 0, 0.1379], ["Cs", "6c", 0, 0, 0.2836], ["Ag", "3b", 0, 0, 0.5], ["Sb", "6c", 0, 0, 0.4113]], "relaxed_in": "r²SCAN+rVV10", "starting_structure": "a calculated one from the Alexandria database"}, "ground_state": {"method": "r²SCAN+rVV10", "program": "dft", "energy_above_hull_meV_per_atom": 0, "magnetic_order": "none"}, "notes_on_the_results": {"notes": ["Two bands meet at the conduction bottom, to within 5 meV.", "HSE06 puts the conduction bottom at Γ, so the electrons' masses may differ from these."]}, "run_times": {"this_property": ["r²SCAN+rVV10 single point with band energies (8 atoms, 36 k-points, bands at 28 k-points): 18 s on 4 vCPUs (Intel Xeon).", "r²SCAN+rVV10 single point with band energies, 5 runs (8 atoms, 36 k-points): from 8 s (bands at 252 k-points) to 16 s (bands at 320 k-points) on 16 vCPUs, summing to 57 s.", "BoltzTraP2, band interpolation and Boltzmann transport (8 atoms, 6 bands, 614 irreducible k-points): 28 s on 4 vCPUs (AMD EPYC).", "Together these used 18 vCPU-minutes."]}}